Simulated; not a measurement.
{"formula": "K2Ca(CO3)2", "space_group": "R-3m", "property": "relaxed structure and ground state", "method": {"name": "RPBE", "program": "dft", "in_general": "The crystal is relaxed with density functional theory in a plane-wave PAW code, using RPBE, a GGA functional, with spin. DFT starts from a learned potential's guess (PET-MAD or PET-OMat) where that lies near the starting structure, and from the starting structure too where the guess goes far. A few collinear magnetic orders are tried wherever a moment survives, and the relaxation keeps the starting symmetry unless such an order lowers it. All this is at 0 K, for perfectly ordered crystals, without zero-point energy, spin–orbit coupling, a Hubbard U or long-range dispersion forces."}, "structure": {"cell": {"a": 5.523, "c": 19.509}, "sites": [["K", "6c", 0, 0, 0.2148], ["Ca", "3a", 0, 0, 0], ["C", "6c", 0, 0, 0.4078], ["O", "18h", 0.1364, 0.8636, 0.5916]], "relaxed_in": "RPBE", "starting_structure": "a measured one from the Crystallography Open Database", "before_relaxation": {"space_group": "R-3m", "cell": {"a": 5.382, "c": 18.156}, "sites": [["K", "6c", 0, 0, 0.2093], ["Ca", "3a", 0, 0, 0], ["C", "6c", 0, 0, 0.4117], ["O", "18h", 0.1378, 0.8622, 0.5875]]}}, "values": {"volume_Å3_per_atom": 15.61, "density_g_per_cm3": 2.3, "formation_energy_eV_per_atom": -1.901, "band_gap_eV": 4.24, "least_direct_gap_eV": 4.24, "magnetic_order": "none"}, "measured": ["Measured at an unlisted temperature: a = 5.382 Å and c = 18.156 Å (Effenberger and Langhof, Acta Crystallographica C, 1984; COD 9016684). The relaxed volume is 13.2% larger. In the measured cell, the relaxed fractional coordinates put every atom within 0.10 Å of its measured place."], "notes_on_the_results": {"notes": ["Relaxed K₂Ca(CO₃)₂: space group R-3m, 11 atoms in the primitive cell, 15.61 Å³ per atom, 2.30 g/cm³", "Neighbours: K has 9 O (6 at 2.90 and 3 at 3.31 Å). Ca has 6 O at 2.39 Å [CaO₆ octahedron, angles 86 to 94°]. C has 3 O at 1.30 Å. O has 1 C at 1.30 Å, 1 Ca at 2.39 Å and 3 K (2 at 2.90 and 1 at 3.31 Å). The shortest K–C distance is 3.30 Å, K–K 3.70 Å and K–Ca 3.94 Å.", "The strongest bonds, judged by their lengths, form a three-dimensional network, which would be layers without the K–O bonds of 3.31 Å or more.", "Formation energy: −1.901 eV per atom, from bcc K (space group Im-3m), fcc Ca (space group Fm-3m), graphite (space group P6_3/mmc) and O₂ molecules.", "Magnetism: no moments survive from a start with parallel spins.", "Band gap (RPBE): 4.24 eV, direct, at Γ."]}, "run_times": {"this_calculation": ["RPBE single point, 2 runs (11 atoms): 4 s (108 k-points, spin-polarised) and 5 s (245 k-points) on 4 vCPUs (AMD EPYC).", "RPBE relaxation, 2 runs (11 atoms): 4 s (4×4×4 k-mesh, 2 steps) and 7 s (108 k-points, 9 steps) on 4 vCPUs (AMD EPYC).", "RPBE single point with band energies, 2 runs (11 atoms, 4×4×4 k-mesh): 4 s (bands at 3 k-points) and 5 s (bands at 50 k-points) on 4 vCPUs (AMD EPYC).", "Together these used 1.9 vCPU-minutes."]}}